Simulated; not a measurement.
{"formula": "RbPaSnS4", "space_group": "Imma", "property": "effective masses", "method": {"name": "r²SCAN+rVV10 without spin–orbit coupling or phonons, as the bare bands' conductivity masses, averaged over each edge's carriers at 300 K", "program": "The DFT code and BoltzTraP2 26.3.1"}, "notes": ["A carrier's mass is the harmonic mean over directions.", "The distance to the next band is the least at one k-point, among the states within 0.1 eV of the edge.", "In reality an actinide's 5f bands are much changed by spin–orbit coupling and by correlation, which are left out, so the figures for any edge that is made of them are only a rough guide.", "Coordinates of k are in the reciprocal axes of the conventional cell.", "The remaining notes are on the crystal's structure and ground state.", "Few compounds of Pa have been made, so a missing competing phase is likelier than usual.", "With spin–orbit coupling a gap in r²SCAN+rVV10 is usually too narrow, so it needn't be nearer the real one than the gap without."], "caution": "Some of these results are doubtful; see the notes after them.", "structure": {"cell": {"a": 8.367, "b": 9.599, "c": 10.324}, "sites": [["Rb", "4e", 0, 0.25, 0.6923], ["Pa", "4c", 0.25, 0.25, 0.25], ["Sn", "4a", 0, 0, 0], ["S", "8h", 0, 0.0736, 0.2675], ["S", "8i", 0.2077, 0.25, 0.0031]], "relaxed_in": "r²SCAN+rVV10", "starting_structure": "a calculated one from the Alexandria database"}, "values": {"electron_mass_mₑ": 4.7, "electron_masses_by_direction_mₑ": {"along a": 2.5, "along b": 6.0, "along c": 14}, "electron_density_of_states_mass_mₑ": 5.4, "effective_density_of_conduction_states_at_300_K_per_cm3": 3.2e+20, "conduction_bottom_at": "Γ", "distance_to_the_next_conduction_band_eV": 0.0, "hole_mass_mₑ": 0.71, "hole_masses_by_direction_mₑ": {"along b": 0.48, "along c": 0.9, "along a": 1.0}, "hole_density_of_states_mass_mₑ": 0.72, "effective_density_of_valence_states_at_300_K_per_cm3": 1.5e+19, "valence_top_at": "zone-boundary point k = (0, 0, 1)", "distance_to_the_next_valence_band_eV": 0.81}, "ground_state": {"method": "r²SCAN+rVV10", "program": "dft", "energy_above_hull_meV_per_atom": 99, "magnetic_order": "none"}, "notes_on_the_results": {"notes": ["The remaining notes are on the crystal's structure and ground state.", "The crystal's relaxation moved far from the starting structure.", "At its size, the gap in r²SCAN+rVV10 is typically 20 to 40% too narrow, by our tests, and can be under half the real one."], "on_the_method": {"known_error": "We have no test on bands as narrow as its electrons', whose masses depend strongly on the functional, and whose real carriers often hop as small polarons."}}, "run_times": {"this_property": ["r²SCAN+rVV10 single point with band energies, 5 runs (14 atoms, 4×4×4 k-mesh): from 5 s (bands at 27 k-points) to 34 s (bands at 320 k-points) on 16 vCPUs, summing to 83 s.", "BoltzTraP2, band interpolation and Boltzmann transport (14 atoms, 9 bands, 347 irreducible k-points): 6 s on 4 vCPUs (AMD EPYC).", "Together these used 23 vCPU-minutes."]}}